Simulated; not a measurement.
{"formula": "C22H34Al2N2", "space_group": "P-1", "property": "relaxed structure and formation energy", "method": {"name": "r²SCAN+rVV10", "program": "dft", "known_error": "On molecular and organic crystals with hydrogen in our tests, none with a Hubbard U, it put 14 formation energies 0.1 eV per atom below their measured enthalpies, and made volumes 5% too small, on average. Its competing phases and elements may have used any of our builds. Put on one zero, their energies agreed within 0.13 meV per atom in nine of ten, but about one magnetic run in fifty ended in another state."}, "notes": ["The hull is built from a list of measured and predicted phases of these elements, in the same method. Most of those were relaxed by a learned potential and then loosely by DFT, which in a few left the potential's cell as it was.", "The formation energy leaves out zero-point energy, which matters with so much hydrogen.", "The cohesive energy is relative to free atoms, and not to free molecules.", "An organic compound can lie far above the hull and still keep, since its bonds change only over high barriers.", "The groups are judged by their atoms' distances, and leave out bonds to metals.", "A label such as H1 counts that element's sites, in the structure's order.", "Our list of phases has no other structure of this formula, so none was compared.", "In a crystal of molecules, the gap in r²SCAN+rVV10 was typically 35 to 45% narrower than by G₀W₀ in our tests."], "values": {"formation_energy_eV_per_atom": -0.087, "energy_above_hull_meV_per_atom": 208, "cohesive_energy_eV_per_atom": 4.52, "band_gap_eV": 2.65, "gap_is_direct": false, "least_direct_gap_eV": 2.68, "density_g_per_cm3": 1.15, "volume_Å3_per_atom": 9.14, "magnetic_order": "none", "covalent_groups_of_non_metals_per_formula_unit": {"C16H16N2": 1, "CH3": 6}, "dimensions_of_bonding": 0, "is_polar": false, "nearest_neighbours_Å": {"H–C": 1.08, "N–C": 1.29, "C–C": 1.38, "Al–C": 1.99}, "neighbours": {"N": "2 C at 1.29 and 1.47 Å (116° apart) and 1 Al at 2.05 Å", "H1, H2, H3, H4, H5, H6, H7, H8, H9, H10, H11, H12, H13, H14, H15, H16 and H17": "1 C at 1.08 to 1.10 Å", "Al": "3 C (2 at 1.99 and 1 at 2.00 Å) and 1 N at 2.05 Å [AlC₃N tetrahedron, angles 103 to 117°]", "C1": "2 H at 1.09 Å (109° apart), 1 N at 1.47 Å and 1 C at 1.53 Å (N–C–C 109°)", "C2": "1 H at 1.09 Å, 1 N at 1.29 Å and 1 C at 1.45 Å (N–C–C 126°)", "C3, C10 and C11": "3 H at 1.09 to 1.10 Å and 1 Al at 1.99 to 2.00 Å", "C4, C6, C7, C8 and C9": "1 H at 1.08 to 1.09 Å and 2 C at 1.38 to 1.40 Å (C–C–C 120°)", "C5": "3 C (2 at 1.40 and 1 at 1.45 Å)"}, "lowest_mixture_of_other_formulas": [{"formula": "CH4", "space_group": "I-43m", "share_of_atoms": 0.708, "formation_energy_eV_per_atom": -0.258, "structure_is_from": "the Materials Project"}, {"formula": "C", "share_of_atoms": 0.225}, {"formula": "AlN", "space_group": "P6_3mc", "share_of_atoms": 0.067, "formation_energy_eV_per_atom": -1.678, "structure_is_from": "the Materials Project"}], "energy_above_that_mixture_meV_per_atom": 208}, "structure": {"cell": {"a": 6.549, "b": 7.724, "c": 11.044, "alpha": 100.67, "beta": 92.29, "gamma": 89.64}, "sites": [["N", "2i", 0.1636, 0.0771, 0.1413], ["H", "2i", -0.0038, 0.4854, 0.1634], ["H", "2i", 0.0602, 0.8293, 0.0445], ["H", "2i", 0.0853, 0.8821, 0.2335], ["H", "2i", 0.2171, 0.5973, 0.2336], ["H", "2i", 0.1284, 0.3721, 0.329], ["H", "2i", 0.2139, 0.5201, 0.5429], ["H", "2i", 0.2162, 0.9486, 0.9613], ["H", "2i", 0.1662, 0.5764, 0.0735], ["H", "2i", 0.2323, 0.8693, 0.4332], ["H", "2i", 0.2471, 0.2217, 0.875], ["H", "2i", 0.3167, 0.3438, 0.7009], ["H", "2i", 0.3223, 1.0183, 0.6466], ["H", "2i", 0.2967, 0.6462, 0.8106], ["H", "2i", 0.366, 0.8542, 0.7833], ["H", "2i", 0.4782, 0.117, 0.9061], ["H", "2i", 0.4404, 0.6633, 0.6816], ["H", "2i", 0.4706, 0.3458, 0.9144], ["Al", "2i", 0.3291, 0.29, 0.1142], ["C", "2i", 0.0948, 0.9604, 0.0269], ["C", "2i", 0.1402, 0.0174, 0.2414], ["C", "2i", 0.1586, 0.5069, 0.1511], ["C", "2i", 0.1752, 0.2953, 0.3979], ["C", "2i", 0.1839, 0.1113, 0.3658], ["C", "2i", 0.2218, 0.3779, 0.518], ["C", "2i", 0.2316, 1.0121, 0.4572], ["C", "2i", 0.2778, 0.2787, 0.6073], ["C", "2i", 0.2811, 0.0957, 0.5769], ["C", "2i", 0.385, 0.2342, 0.9356], ["C", "2i", 0.4209, 0.719, 0.7788]], "relaxed_in": "r²SCAN+rVV10", "before_relaxation": {"source": "a measured one from the Crystallography Open Database", "space_group": "P-1", "cell": {"a": 6.863, "b": 7.759, "c": 11.25, "alpha": 102.16, "beta": 91.06, "gamma": 90.75}, "sites": [["N", "2i", 0.1592, 0.0693, 0.1391], ["H", "2i", 0.0343, 0.4763, 0.0996], ["H", "2i", 0.054, 0.844, 0.036], ["H", "2i", 0.077, 0.884, 0.224], ["H", "2i", 0.0927, 0.5029, 0.2408], ["H", "2i", 0.124, 0.344, 0.354], ["H", "2i", 0.189, 0.475, 0.553], ["H", "2i", 0.195, 0.944, 0.966], ["H", "2i", 0.2157, 0.6014, 0.1546], ["H", "2i", 0.22, 0.861, 0.416], ["H", "2i", 0.2678, 0.2352, 0.897], ["H", "2i", 0.3, 0.292, 0.681], ["H", "2i", 0.317, 0.997, 0.609], ["H", "2i", 0.332, 0.648, 0.799], ["H", "2i", 0.403, 0.826, 0.772], ["H", "2i", 0.4458, 0.1186, 0.9265], ["H", "2i", 0.466, 0.653, 0.69], ["H", "2i", 0.4786, 0.3245, 0.931], ["Al", "2i", 0.3193, 0.2886, 0.1208], ["C", "2i", 0.0884, 0.9572, 0.0233], ["C", "2i", 0.1337, 0.0048, 0.2338], ["C", "2i", 0.1432, 0.4932, 0.1588], ["C", "2i", 0.1647, 0.2714, 0.4024], ["C", "2i", 0.1787, 0.0912, 0.3596], ["C", "2i", 0.2062, 0.3457, 0.5231], ["C", "2i", 0.2298, 0.9864, 0.4415], ["C", "2i", 0.2643, 0.2423, 0.601], ["C", "2i", 0.2749, 0.0641, 0.5614], ["C", "2i", 0.3863, 0.2349, 0.9469], ["C", "2i", 0.4483, 0.7094, 0.7733]]}}, "measured": ["The calculation began from the structure of COD 4064837 (Michel et al., Organometallics, 2011, doi:10.1021/om200361m)."], "notes_on_the_results": {"notes": ["DFT reaches this structure both by itself and after a learned potential has taken the relaxation's first steps. No distortion of lower symmetry was looked for, except any that an order of spins or orbitals brings, so the crystal may be unstable against one.", "Its volume ends 6% smaller than in the measured structure from which it began. The calculation leaves out thermal and zero-point expansion.", "The strongest bonds, judged by their lengths, form separate Al₂C₂₂N₂H₃₄ groups, and the shortest contact between those is H–H at 2.14 Å. Between atoms other than H it is C–C at 3.23 Å.", "The formation energy is relative to N₂ molecules, H₂ molecules, fcc Al and graphite.", "No moments survive from a start with parallel spins.", "The band gap is indirect, from a point near k = (−0.29, 0.31, 0.37) to the zone-boundary point k = (0, 0, 0.5). The least direct gap lies at a point near k = (0.2, −0.19, 0.4). Here k is in the reciprocal axes of the conventional cell."]}, "run_times": {"relaxation_and_ground_state": ["The learned potential PET-MAD, first guess at the structure, which DFT may not use (60 atoms): 43 s on 4 vCPUs (AMD EPYC).", "r²SCAN+rVV10 single point, 2 runs (60 atoms, 18 k-points, spin-polarised): 13 to 14 s each on 16 vCPUs (AMD EPYC).", "r²SCAN+rVV10 relaxation, 5 runs (60 atoms): from 13 s (18 k-points, 2 steps) to 39 s (18 k-points, 15 steps) on 16 vCPUs, summing to 2.2 min.", "r²SCAN+rVV10 single point with band energies, 3 runs (60 atoms, 18 k-points): from 10 s (bands at 15 k-points) to 21 s (bands at 52 k-points) on 16 vCPUs, summing to 49 s.", "Together these used 58 vCPU-minutes."]}}